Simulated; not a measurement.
{"formula": "CsSrCrCl6", "space_group": "P312", "property": "electric field gradients and quadrupole couplings", "method": {"name": "r²SCAN+U+rVV10 (U = 1 eV on Cr)", "program": "dft", "known_error": "In our tests on 74 crystals, none a known magnet or with a U, 83 quadrupole couplings lay typically 10% from the measured ones, but small ones can be far off, and in four salts with nearly degenerate d orbitals Fe's Mössbauer splittings were mostly 1.6 to 3 times too large."}, "notes": ["The gradients are for atoms at rest. Vzz is the tensor's principal value of largest size. A coupling is the size of eQVzz/h, for the isotope's tabulated quadrupole moment Q (Stone, IAEA, INDC(NDS)-0833, 2021).", "The gradients are those of the magnetic state, whose order, uneven filling of the orbitals or slight distortion can give a site a gradient or an asymmetry that the structure's symmetry forbids. Where it makes a site's atoms differ, the largest is given. An NQR line leaves out the hyperfine field of that order, which would split it.", "The remaining notes are on the crystal's structure and ground state.", "In our tests on five chlorides and bromides, the gap in r²SCAN with a U was up to 1.5 eV too narrow.", "r²SCAN+U+rVV10 can choose the wrong magnetic order, or give one to a crystal that really has none."], "caution": "The crystal's structure or ground state is in some doubt; see the notes after the results.", "structure": {"cell": {"a": 6.931, "c": 7.342}, "sites": [["Cs", "1a", 0, 0, 0], ["Sr", "1d", "1/3", "2/3", 0.5], ["Cr", "1f", "2/3", "1/3", 0.5], ["Cl", "6l", 0.3934, 0.0542, 0.6904]], "relaxed_in": "r²SCAN+U+rVV10 (U = 1 eV on Cr)", "starting_structure": "a calculated one from the Alexandria database"}, "values": {"sites": {"Cs": {"Vzz_1e21_V_per_m2": -5.07, "asymmetry": 0.0, "isotope": "133Cs", "quadrupole_coupling_size_MHz": 0.42, "highest_NQR_line_MHz": 0.09}, "Sr": {"Vzz_1e21_V_per_m2": 4.72, "asymmetry": 0.0, "isotope": "87Sr", "quadrupole_coupling_size_MHz": 34.8, "highest_NQR_line_MHz": 5.8}, "Cr": {"Vzz_1e21_V_per_m2": -0.196, "asymmetry": 0.0, "isotope": "53Cr", "quadrupole_coupling_size_MHz": 0.711, "highest_NQR_line_MHz": 0.355}, "Cl": {"Vzz_1e21_V_per_m2": 11.7, "asymmetry": 0.29, "Vzz_axis": "towards a neighbouring Cr", "isotope": "35Cl", "quadrupole_coupling_size_MHz": 23.1, "highest_NQR_line_MHz": 11.7}}}, "ground_state": {"method": "r²SCAN+U+rVV10", "program": "dft", "energy_above_hull_meV_per_atom": 92, "magnetic_order": "ferromagnetic", "kind_of_order_is_decided_in_this_method": false}, "notes_on_the_results": {"notes": ["By Löwdin's projections, Cl's p orbital along the axis of Vzz holds 1.70 electrons, and the two across it 1.88 each on average. These counts move charge from anions to cations, so they compare only between sites with like neighbours, and to about 0.03 electron. In our tests an imbalance of under 0.2 electron followed the gradient poorly.", "The remaining notes are on the crystal's structure and ground state.", "The magnetic order is undecided, since the lowest states are too close to rank with confidence.", "The gap depends on the order: in r²SCAN+U+rVV10 and on the same k-points, another state, with opposed spins and no net moment, has a gap that is 0.05 eV wider."]}, "run_times": {"this_property": ["r²SCAN+U+rVV10 single point with electric field gradients (9 atoms, 150 k-points, spin-polarised): 90 s on 4 vCPUs (Intel Xeon).", "r²SCAN+U+rVV10 single point (9 atoms, 150 k-points, spin-polarised): 93 s on 4 vCPUs (Intel Xeon).", "Together these used 12 vCPU-minutes."]}}